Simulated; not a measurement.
{"film": "amorphous In–Ga–Zn oxide (In:Ga:Zn = 1:3:6)", "defect": "one H in an oxygen vacancy", "method": "Plane-wave PAW DFT in VASP 6.6.1, with the potentials In_d, Ga_d_GW, Zn, O and H, at 450 eV, in a periodic amorphous cell of about 72 metal atoms, made self-consistent at the one k-point (¼, ¼, ¼). Each run begins with a rough one in PBEsol, which in a charged cell gives a BRMIX warning, as it starts from neutral atoms. Every run is a single point at a structure that r²SCAN relaxed in our DFT code, in a cell that a learned potential had quenched. A defect's structure is a minimum from a search about one site. It needn't be the lowest there, nor its charge the stable one. The cell has one defect for about 100 O, and a uniform background cancels any charge. Its O are matched to the perfect film's by the least movement, which also names any vacant site, and a distance from the defect is from the nearest of that site and its H. r²SCAN and LAK are meta-GGAs, and HSE06 is a screened hybrid. A quadrupole coupling, as NMR sees it, is C_Q = eQV_zz/h, where V_zz is the largest principal value in size of the electric field gradient at the nucleus, with the atoms at rest and no spin. η is that tensor's asymmetry, from 0 to 1, and near 1 the sign of C_Q means little. Q is 2.85783 for ²H, −25.58 for ¹⁷O, 772 for ¹¹⁵In, 107 for ⁷¹Ga and 122 for ⁶⁷Zn, in mb (Pyykkö, Mol. Phys. 116, 1328, 2018), the last good to 8%. The cores are frozen, so their polarisation is left out. The atoms described are any H, any hydroxyl's O, the nearest metal to any H on metal and, where electrons are trapped, the nearby metal or pair of metals whose spheres gain most s electrons in r²SCAN. Beside an H, those must also match the metals that hold the electrons in our DFT code. If that leaves no O or no metal, the most changed one is added, which is that within 4 Å whose 1s level the defect moves most, up or down. In, Ga and Zn count as bonded to O within 2.65, 2.35 and 2.5 Å, and to H within 2.45, 2.2 and 2.25, and H to O within 1.3.", "film's_making": "The film is modelled by 8 cubic, periodic and stoichiometric cells of 154 atoms, with no surface and no hydrogen of their own. A learned potential cooled each from a melt, at 10 K/ps from 1,900 to 700 K, at no pressure. r²SCAN relaxed the cells to zero pressure, though a cube keeps a shear stress of about 1 GPa, and aged them: it put a vacancy (neutral, and +2) or a proton at each O, or a hydride beside each metal atom, relaxed, undid that and relaxed again, and kept any form that was over 0.04 eV lower with no O–O or metal–metal bond. A wider search can still find lower ones. A sputtered or ALD film isn't made so, and its structure may differ.", "known_errors": "Against PySCF's r²SCAN with all electrons in 11 small molecules, the gradients at In, Ga and Zn were on average 10 to 12% too small with the usual potentials, and 2 to 4% with semicore ones, which free the next s and p shells. With either they were about 4% too small at O, and 3% too large at H. In four cells of amorphous InGaZnO₄, semicore potentials raised In's by 10%, Ga's by 9% and Zn's by 4%. No value here is corrected for that. In five defects' cells with the usual potentials, a cutoff of 600 eV or four k-points moved an element's in r²SCAN by under 1% on average. No larger cell was tried, and no second code has repeated a film.", "lab_check": "Against seven measured couplings of Zn, Ga and O in crystalline oxides and hydroxides, r²SCAN's median miss was 20%, which misses our bar of 15%, LAK's 20% and HSE06's 18%. r²SCAN's were 20 to 26% too small at three Ga, 43% at the one Zn, and up to 17% too large at three O. With semicore potentials, which we tried afterwards, its median miss was 18%. We found none at In or H, or in a film.", "series": "Quadrupole couplings: single H atoms in oxygen vacancies in amorphous In–Ga–Zn oxide (In:Ga:Zn = 1:3:6)", "cell": {"name": "cell 3, site 127", "atoms_with_no_defect": "In7 Ga21 Zn42 O84", "side_Å": 12.53, "film's_density_g/cm³": 5.44}, "charge": "+1", "hydrogen_is": "H on metal", "metals_about_the_vacant_site_in_the_perfect_film": "InZn2", "atoms_within_4_Å_of_the_defect_or_described_below,_by_their_numbers_in_this_cell,_xyz_in_Å": "the vacant site: -0.24 -0.11 -0.04; H 153: 0.00 0.00 0.00; Zn 65: 0.60 1.30 -1.07; In 2: 1.39 -0.90 0.99; Zn 53: -2.29 0.70 0.98; O 136: 1.57 -2.22 -0.79; O 151: 0.94 2.69 0.20; O 139: 0.48 1.02 2.66; O 90: -2.96 0.63 -0.76; Zn 61: 0.80 -1.38 -2.50; Zn 48: -2.54 -1.15 -1.62; O 93: 1.80 0.38 -2.36; O 96: 3.02 0.29 0.25; O 82: -2.12 -0.63 2.31; O 150: -0.03 -2.73 1.64; Ga 20: 0.00 2.61 1.77; Zn 28: -1.86 -2.43 1.45; O 146: -1.04 -1.82 -2.63; O 87: -0.64 2.26 -2.27; O 72: -1.85 2.44 1.64; O 128: -2.66 -2.71 -0.41; Zn 43: 0.53 -3.68 -0.06; Zn 50: -0.82 0.02 3.72; Ga 18: 3.58 0.07 -1.48; O 81: 2.43 -1.50 2.64", "nuclei": [{"nucleus": "²H of atom 153", "is": "an H on metal", "neighbours_(and_how_many_O_each_metal_has)": "Zn at 1.79 Å (3 O), In at 1.92 Å (4 O); nearest O at 2.84 and 2.86 Å", "C_Q_MHz": {"r²SCAN": 0.034, "LAK": 0.035, "HSE06": 0.036}, "η": {"r²SCAN": 0.75, "LAK": 0.75, "HSE06": 0.77}}, {"nucleus": "¹⁷O of atom 90", "is": "the most changed O within 4 Å", "neighbours_(and_how_many_O_each_metal_has)": "Zn at 1.86 Å (3 O), Zn at 2.00 Å (4 O), Zn at 2.03 Å (4 O), In at 2.17 Å (5 O)", "from_the_defect_Å": 2.91, "in_the_perfect_film": "Zn at 1.93 Å (4 O), Zn at 1.95 Å (4 O), Zn at 2.01 Å (4 O), In at 2.14 Å (5 O)", "moved_from_there_Å": 0.05, "in_the_perfect_film_in_r²SCAN": {"C_Q_MHz": -2.09, "η": 0.75}, "C_Q_MHz": {"r²SCAN": -1.89, "LAK": -1.76, "HSE06": -2.01}, "η": {"r²SCAN": 0.69, "LAK": 0.66, "HSE06": 0.67}}, {"nucleus": "⁶⁷Zn of atom 65", "is": "the nearest metal to an H on metal", "neighbours": "O at 1.92, 1.97 and 1.99 Å; H at 1.79 Å; nearest metal Zn at 2.88 Å", "from_the_defect_Å": 1.79, "in_the_perfect_film": "O at 1.95, 1.95, 1.98 and 2.03 Å; nearest metal Zn at 2.88 Å", "moved_from_there_Å": 0.07, "in_the_perfect_film_in_r²SCAN": {"C_Q_MHz": 15.8, "η": 0.18}, "C_Q_MHz": {"r²SCAN": 21.4, "LAK": 21.5, "HSE06": 21.8}, "η": {"r²SCAN": 0.74, "LAK": 0.74, "HSE06": 0.76}}], "other_atoms_within_4_Å": {"columns": "the atom (and its neighbours), its distance from the defect in Å, C_Q in MHz in the perfect film in r²SCAN, the same here in r²SCAN, LAK and HSE06, and η here in r²SCAN", "rows": ["In 2 (4 O and 1 H, was 5 O) 1.92 -374 -307 -305 -322 0.58", "Zn 53 (3 O, was 4 O) 2.43 13.0 56.6 57.5 57.0 0.22", "O 136 (In2Zn2) 2.84 -2.70 -3.05 -2.87 -3.30 0.64", "O 151 (GaZn2) 2.86 4.61 4.86 4.44 5.04 0.39", "O 139 (GaZn2) 2.88 2.28 1.98 1.84 2.10 0.93", "Zn 61 (4 O) 2.96 -19.4 -19.2 -19.5 -20.0 0.17", "Zn 48 (4 O) 2.98 -17.4 -16.6 -16.8 -17.4 0.69", "O 93 (Ga2Zn2) 3.00 -1.95 -1.99 -1.91 -2.07 0.57", "O 96 (InGaZn) 3.05 5.23 5.25 4.91 5.46 0.47", "O 82 (GaZn3) 3.05 1.40 -0.59 -0.58 -0.62 0.65", "O 150 (InGaZn2) 3.12 -2.11 -2.32 -2.27 -2.41 0.59", "Ga 20 (4 O) 3.15 9.1 10.7 10.8 11.2 0.38", "Zn 28 (4 O) 3.19 19.5 -20.8 -20.9 -21.4 0.79", "O 146 (GaZn2) 3.21 5.81 6.07 5.74 6.22 0.09", "O 87 (InZn3) 3.27 -1.80 1.80 1.62 1.92 0.58", "O 72 (Ga2Zn) 3.44 5.22 5.49 5.10 5.70 0.46", "O 128 (GaZn3) 3.57 -2.24 -2.10 -2.04 -2.18 0.61", "Zn 43 (4 O) 3.65 24.4 24.8 25.1 25.2 0.74", "Zn 50 (4 O) 3.80 14.3 14.7 14.9 15.1 0.88", "Ga 18 (4 O) 3.88 24.1 26.1 26.5 27.0 0.41", "O 81 (In2Zn2) 3.88 2.25 -2.24 2.05 -2.52 1.00"]}, "run_times": ["r²SCAN ground state, with core levels and field gradients, in VASP, 2 runs (154 atoms): 355 to 500 s each on 16 vCPUs (AMD EPYC, Intel Xeon).", "LAK ground state, with core levels and field gradients, in VASP (154 atoms): 654 s on 16 vCPUs (AMD EPYC).", "HSE06 ground state, with core levels and field gradients, in VASP (154 atoms): 2,688 s on 16 vCPUs (Intel Xeon)."]}